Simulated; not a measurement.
{"formula": "ZrCl4", "space_group": "P2/c", "property": "the cohesive energy", "method": {"name": "diffusion Monte Carlo on cohesion, starting from the crystal as relaxed in r²SCAN+rVV10", "program": "QMCPACK 4.4.0; Quantum ESPRESSO 7.5", "as_run": ["QMCPACK calculated the energy by diffusion Monte Carlo, with the nodes of LDA's orbitals, for the structure that r²SCAN+rVV10 relaxed, and moved no atom."], "by_quantity": ["cohesive energy: diffusion Monte Carlo"], "in_general": "Fixed-node diffusion Monte Carlo on LDA's orbitals with ccECP pseudopotentials, extrapolated from two supercells and two time steps, without vibrations or spin–orbit coupling. In our tests this set-up missed twelve simple crystals' measurements without zero-point energy (Goldzak et al., 2022) by 0.05 eV per atom on average and 0.12 at most. r²SCAN's average was 0.06. This set-up missed some compounds of Ti or later groups' metals by up to 0.8. Quantum ESPRESSO gives the crystal's orbitals and size corrections, and QMCPACK its energy. The free atoms are QMCPACK's on PySCF's orbitals, or PySCF's alone for H, Li, Be, Na and Mg. Our own scripts extrapolate the energies.", "caveats": ["Spin–orbit coupling, which is left out, lowers the free atoms by about 0.05 eV per atom, by measured or calculated levels, so the cohesive energy of ZrCl₄ is too high by up to about that much, here and in a functional alike.", "The error is that of the walks' statistics and of the extrapolation from two supercells to an endless crystal, with an allowance for the fixed nodes and the pseudopotentials. That allowance, 0.06 eV per atom, mostly cancels between two forms of one formula. But a run scatters by about 0.02, or about its statistical error where that is larger, and such scatter doesn't cancel.", "A structure of 1931 has it as cubic. This is the accepted monoclinic one, with chains of octahedra."]}, "notes": ["QMCPACK calculated the energy by diffusion Monte Carlo, with the nodes of LDA's orbitals, for the structure that r²SCAN+rVV10 relaxed, and moved no atom.", "The error is that of the walks' statistics and of the extrapolation from two supercells to an endless crystal, with an allowance for the fixed nodes and the pseudopotentials. That allowance, 0.06 eV per atom, mostly cancels between two forms of one formula. But a run scatters by about 0.02, or about its statistical error where that is larger, and such scatter doesn't cancel. The statistical error is a chosen aim, which longer walks would lower."], "values": {"cohesive_energy_by_diffusion_Monte_Carlo_in_eV_per_atom": 4.36, "correction_by_diffusion_Monte_Carlo_to_the_cohesive_energy_in_eV_per_atom": -0.05}, "structure": {"cell": {"a": 6.307, "b": 7.341, "c": 6.214, "beta": 109.05}, "sites": [["Zr", "2e", 0, 0.1672, 0.25], ["Cl", "4g", 0.2306, 0.1093, 0.9973], ["Cl", "4g", 0.2572, 0.3684, 0.4852]], "relaxed_in": "r²SCAN+rVV10", "starting_structure": "a measured one from the Crystallography Open Database"}, "notes_on_the_results": {"notes": ["Cohesive energy by diffusion Monte Carlo: 4.36 ± 0.09 eV per atom, from free atoms with the same pseudopotentials, without zero-point motion.", "r²SCAN+rVV10 itself gives 4.41 eV per atom, so the correction by diffusion Monte Carlo is −0.05 ± 0.09.", "The walks were in supercells of 10 and 30 atoms at a time step of 0.025 Ha⁻¹, and in the smaller at 0.05 too. Their cohesive energies were first corrected in LDA, by +0.004 and −0.003 eV per atom for their k-points, and by −0.566 and −0.189 for their size, after Kwee, Zhang and Krakauer (2008). The extrapolation to an endless crystal then changes the larger's by +0.045, and that to no time step by +0.002. The walks' statistics alone give an error of 0.032. Spin–orbit coupling, which is left out, lowers the free atoms by about 0.05 eV per atom, by measured or calculated levels, so the cohesive energy of ZrCl₄ is too high by up to about that much, here and in a functional alike."], "on_the_method": {"uncertainty_of_the_calculation": {"cohesive energy": "0.09 eV per atom"}}}, "run_times": {"this_calculation": ["Quantum ESPRESSO, LDA ground states without and with the KZK finite-size correction (10 atoms, 4×4×4 k-mesh, 230 Ry cutoff): 7.2 min on 16 vCPUs (AMD EPYC)."]}}